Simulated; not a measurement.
{"step": "Ti(CH3)Cl3* + H* → Ti(CH3)Cl2* + HCl*", "face": "C54-TiSi₂(111)", "about": "Part of a network of reactions for the thermal atomic layer deposition of TiSi2 on itself. The slab was cut from the crystal at rev-vdW-DF2's lattice (a = 4.805, b = 8.267, c = 8.541 Å), and is 6.9 Å thick, with its lowest 42% of atoms held and Si outermost. In rev-vdW-DF2 it had the lowest surface energy of 26 endings of 9 low-index faces that aren't polar, each in its smallest cell, at chemical potentials midway between those of the film's equilibria with its two neighbouring solids. In rev-vdW-DF2's tests of this slab with Cl, CO and an adatom, a finer k-mesh than the energies' moved an energy of adsorption by up to 0.01 eV (1.1%), a wider cell (where the site was the same) by 0.006 eV (0.5%), and more held layers by 0.04 eV (3.5%), where the percentages are of those energies' mean size. The film is taken to be this form of the crystal, though it may grow in another, or be amorphous.", "method": "Plane-wave PAW DFT in our DFT code. rev-vdW-DF2 made the structures and vibrations, from starts that learned potentials proposed, and r²SCAN+rVV10, optB88-vdW and RPBE are single points on those structures. optB88-vdW is close kin to rev-vdW-DF2, so their agreement shows little, and RPBE has no dispersion, so it binds large fragments too weakly. A star marks what is adsorbed. Each fragment is alone in its cell on a clean face, where a film that grows is crowded and rough. Energies are electronic, with no zero-point energy unless they say so. The slab is Ti24Si48, with its lowest 30 atoms held, in a cell of 1.36 nm² by 25 Å, with a dipole correction. Its k-mesh is 2×2 shifted for structures and 3×3 for energies, which are extrapolated from a Gaussian smearing of 0.2 eV. Each energy had a search for lower electronic states. rev-vdW-DF2's also tested for a magnet, and the other methods have spin only where it found one. Wavenumbers are with the slab held still, so by the reduced mass the stretch of a bond to one of its atoms is too low, by up to about half where that atom is much the lighter. Reactants and products are each at their lowest found, and apart, from runs that aren't among those timed here. For a metal complex that any cycle doses, a whole silane, H2, O2, O3 and N2O, that is only among the forms in which it lands from the gas. Atoms count as bonded within 1.22 times the sum of their covalent radii plus 0.1 Å, and hollows of different stacking aren't told apart.", "search": "The learned potential PET-MAD began 36 scans and 80 guesses with the bonds half made, and refined the lowest, which it also tried at 24 other places. Another learned potential climbed from 32 copies of the lowest tops. DFT tried 3 of the lowest paths, and a lower one may exist. Moves between sites and conformers are taken to be faster than the step. One calculator jumped between all these structures, which is the likely cause of any warning on its trajectory's energy.", "known_errors": ["Against 15 barriers of small molecules on Ru, Rh, Ir and NiAl, derived from measurements (three are those of functionals that match molecular beams, one of them RPBE), the mean absolute error was 0.41 eV (46% of the mean size) in rev-vdW-DF2, 0.50 (55%) in r²SCAN+rVV10, 0.35 (39%) in optB88-vdW and 0.16 (18%) in RPBE. On average rev-vdW-DF2 put the 7 from the gas 0.56 eV (77%) too low, the 5 splittings on the surface 0.29 eV (31%) too low and the 3 recombinations 0.28 eV (22%) too high. In rev-vdW-DF2, 29 differences between them of over 0.2 eV (0.87 on average) were 58% off, and 86% had the right sign. So rev-vdW-DF2 missed our pass mark (0.2 eV and 25%, with differences under 50% off and 85% right in sign). RPBE met it. Trends between faces are barely tested. No measured case had a halogen, a precursor or a large ligand, or was on Mo or a silicide.", "In all 26 whole reactions that were checked against tabulated enthalpies (of metal halides, carbonyls and RuO₄), all four methods put the way from the gaseous precursor to the film too far uphill, by a mean 1.6 to 1.9 eV a molecule (47% to 57% of the mean size). Their spread doesn't show this error, and how it's shared among the steps is unknown.", "A random 162 steps were searched again on PET-MAD alone, about three times as hard and from another seed. In rev-vdW-DF2 its top was over 0.1 eV lower (about 14% of a typical barrier) in 24, and that much higher in 11. Only 10 of the lower ones were converged saddles that lead to the products, and those were at most 0.5 eV lower.", "As a test of the program alone, VASP made r²SCAN+rVV10 single points on the same structures for 1099 steps of smaller fragments without spin. Its barriers differed from our DFT code's by a mean 0.004 eV (0.6% of their mean size), and by at most 0.03."], "outcome": "The top is a saddle that was converged on DFT's forces, with a negative curvature along its mode. DFT relaxations from its two sides gave the structures before and after it. Those could stop at 0.05 eV/Å, so either may be a shelf and no true minimum.", "top_above_the_reactants_eV": {"rev-vdW-DF2": 1.54, "r²SCAN+rVV10": 1.61, "optB88-vdW": 1.58, "RPBE": 1.39, "range": "0.22 eV, 14% of their mean size (0.07 eV without RPBE)"}, "reaction_energy_eV": {"rev-vdW-DF2": 1.29, "r²SCAN+rVV10": 1.41, "optB88-vdW": 1.4, "RPBE": 1.34, "range": "0.12 eV, 9% of their mean size (0.12 eV without RPBE)", "signs": "agree"}, "rates": {"about": "By transition-state theory, at kT/h over the highest in free energy of the top and the two sides, with no tunnelling, diffusion or count of equivalent paths. Where two fragments meet, a constant is per site, and is to be multiplied by both coverages. The adsorbate's atoms vibrate harmonically on a rigid slab, with imaginary modes and those under 50 cm⁻¹ raised to that, which understates the entropy of what is loosely bound.", "°C": [200, 300, 400], "forward": {"rev-vdW-DF2_zero_point_change_to_the_top_eV": -0.03, "rev-vdW-DF2_prefactor_over_the_top_at_300_°C_per_s": "4.3e+13", "log10_rate_constant_per_s": {"rev-vdW-DF2": [-2.5, 0.4, 2.4], "r²SCAN+rVV10": [-3.3, -0.2, 1.9], "optB88-vdW": [-2.9, 0.0, 2.1], "RPBE": [-0.9, 1.7, 3.5], "range": [2.4, 1.9, 1.6], "range_without_RPBE": [0.8, 0.6, 0.5]}}, "backward": {"rev-vdW-DF2_zero_point_change_to_the_top_eV": -0.01, "rev-vdW-DF2_prefactor_over_the_top_at_300_°C_per_s": "1.5e+12", "log10_rate_constant_per_s": {"rev-vdW-DF2": [9.5, 10.0, 10.3], "r²SCAN+rVV10": [10.1, 10.4, 10.7], "optB88-vdW": [10.3, 10.7, 10.9], "RPBE": [11.6, 11.7, 11.8], "range": [2.1, 1.7, 1.5], "range_without_RPBE": [0.8, 0.7, 0.6]}}}, "in_rev-vdW-DF2": {"apart": {"Ti(CH3)Cl3*": "Ti to 3 Si and 1 Ti; C to 1 Si; Cl to 1 Si", "H*": "H to 1 Si and 1 Ti", "Ti(CH3)Cl2*": "Ti to 4 Si and 2 Ti; C to 1 Si; Cl to 1 Ti", "HCl*": "no bond to the slab"}, "along_the_path": {"before": {"eV_against_the_top_on_the_structures_mesh": -1.49, "parting_Ti1–Cl7_Å": 2.26, "forming_Cl7–H9_Å": 3.12, "bonded": "Ti to 3 Si and 1 Ti; C to 1 Si; Cl to 1 Si; H to 1 Si and 1 Ti"}, "top": {"eV_against_the_top_on_the_structures_mesh": 0.0, "parting_Ti1–Cl7_Å": 3.54, "forming_Cl7–H9_Å": 1.32, "bonded": "Ti to 2 Si and 1 Ti; C to 1 Si"}, "after": {"eV_against_the_top_on_the_structures_mesh": -0.08, "parting_Ti1–Cl7_Å": 4.74, "forming_Cl7–H9_Å": 1.31, "bonded": "Ti to 2 Si and 1 Ti; C to 1 Si"}}, "at_the_top": {"bonds_to_the_slab_Å": {"Ti1–Si(s)": [2.62, 2.87], "Ti1–Ti(s)": [2.72], "C2–Si(s)": [2.06]}, "own_bonds_Å": {"Ti1–C2": 2.38, "C2–H3": 1.1, "Ti1–H4": 2.14, "C2–H4": 1.12, "C2–H5": 1.1, "Ti1–Cl6": 2.26, "Ti1–Cl8": 2.25, "Cl7–H9": 1.32}, "bader_charge_e": -0.33, "bader_charges_e": {"Ti1": 1.46, "C2": -0.67, "H3": 0.06, "H4": -0.01, "H5": 0.06, "Cl6": -0.58, "Cl7": -0.35, "Cl8": -0.57, "H9": 0.26}, "work_function_eV": {"clean": 4.68, "with_it": 4.77}, "d_band_centre_of_the_bonded_atoms_when_clean_eV": 1.13, "largest_move_of_a_slab_atom_Å": 0.22, "wavenumbers_cm-1": "44i 25 36 64 77 79 90 108 143 173 184 196 223 276 313 370 386 422 673 684 1240 1337 1395 2371 2777 2978 3044", "structure_Å": "Ti1 0.00 0.00 1.64; C2 -1.94 -1.22 2.26; H3 -1.83 -2.30 2.44; H4 -1.40 -0.71 3.09; H5 -2.99 -0.92 2.41; Cl6 0.91 1.73 2.78; Cl7 -2.66 2.08 2.72; Cl8 1.19 -1.77 2.34; H9 -2.70 2.65 1.53; Ti(s) -0.34 0.63 -0.98; Si(s) 1.60 -0.85 -0.58; Si(s) -1.94 -1.02 0.21"}}, "run_times": ["a search for a fragment's poses with the learned potential PET-MAD (80 atoms): 758 s on 16 vCPUs (AMD EPYC).", "a search for a step's saddles with the learned potential PET-MAD (81 atoms): 4,066 s on 16 vCPUs (AMD EPYC).", "rev-vdW-DF2 search for a saddle and its ends in our DFT code, with the learned potential PET-MAD choosing the steps, 2 runs (81 atoms): 754 to 919 s each on 16 vCPUs (AMD EPYC).", "rev-vdW-DF2 relaxation of a slab in our DFT code (72 atoms): 25 s on 16 vCPUs (AMD EPYC).", "rev-vdW-DF2 single point on a slab in our DFT code, with a search for lower electronic states, 3 runs (72 to 81 atoms): 14 to 320 s each on 16 vCPUs (AMD EPYC).", "r²SCAN+rVV10 single point on a slab in our DFT code, with a search for lower electronic states, 2 runs (72 to 81 atoms): 85 to 150 s each on 16 vCPUs (AMD EPYC).", "optB88-vdW single point on a slab in our DFT code, with a search for lower electronic states, 2 runs (72 to 81 atoms): 27 to 61 s each on 16 vCPUs (AMD EPYC).", "RPBE single point on a slab in our DFT code, with a search for lower electronic states, 2 runs (72 to 81 atoms): 19 to 43 s each on 16 vCPUs (AMD EPYC).", "searches for saddles and their ends with a learned potential, and not DFT (81 atoms): 44 s on one shared H100.", "rev-vdW-DF2 force constants of an adsorbate by finite differences in our DFT code, 2 runs (81 atoms): 306 to 534 s each on 16 vCPUs (AMD EPYC)."]}